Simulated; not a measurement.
{"formula": "Hf2MnZn", "space_group": "P4/mmm", "property": "Bader charges", "method": {"name": "r²SCAN, with Bader's analysis of the density", "program": "our DFT code", "known_error": "In our tests on over 100 crystals, our DFT code's and VASP's mean charges of an element differed by 0.01 e in the median, and by about 0.3 e at most, in perchlorates, where our DFT code's match a calculation with all the electrons."}, "notes": ["A Bader charge is not an oxidation state: in a salt it's usually smaller, and in an alloy it also counts how the atoms share the space.", "Our own script averages the atoms' charges, and gives any maximum of the density on a bond between two like atoms of a non-metal or metalloid to those atoms.", "Electrons between the atoms, as in an electride, count as an atom's unless the density has a maximum there.", "The values leave out spin–orbit coupling."], "caution": "The crystal's structure or ground state is in some doubt; see the notes after the results.", "values": {"mean_charges_e": {"Hf": 1.19, "Mn": -1.3, "Zn": -1.07}, "mean_basin_volumes_Å3": {"Hf": 15.1, "Mn": 17.7, "Zn": 19.0}}, "structure": {"cell": {"a": 3.211, "c": 6.497}, "sites": [["Hf", "2g", 0, 0, 0.2318], ["Mn", "1c", 0.5, 0.5, 0], ["Zn", "1d", 0.5, 0.5, 0.5]], "relaxed_in": "r²SCAN", "starting_structure": "a calculated one from the Open Quantum Materials Database"}, "ground_state": {"method": "r²SCAN", "program": "our DFT code", "energy_above_hull_meV_per_atom": 50, "magnetic_order": "none"}, "notes_on_the_results": {"notes": ["The remaining notes are on the crystal's structure and ground state.", "Learned potentials relaxed some other structures of this formula and put them higher, and DFT didn't calculate them, so one may still be lower."]}, "run_times": {"this_property": ["Our DFT code, r²SCAN single point with Bader charges (4 atoms, 3,150 k-points): 23 s on 4 vCPUs (AMD EPYC)."]}}